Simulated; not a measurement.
{"step": "SiN(CH3)2* → N(CH3)2* + Si*", "face": "Mo(111)", "about": "Part of a network of reactions for the thermal atomic layer deposition of Mo on itself. The slab was cut from the crystal at rev-vdW-DF2's lattice (a = 3.149 Å), and is 9.7 Å thick, with its lowest 50% of atoms held. In rev-vdW-DF2 its surface energy is 8% above that of the lowest face that was tried, (110). In rev-vdW-DF2's tests of this slab with Cl, CO and an adatom, a finer k-mesh than the energies' moved an energy of adsorption by up to 0.03 eV (1.5%), a wider cell (where the site was the same) by 0.010 eV (0.6%), and more held layers by 0.06 eV (3.7%), where the percentages are of those energies' mean size.", "method": "Plane-wave PAW DFT in our DFT code. rev-vdW-DF2 made the structures and vibrations, from starts that learned potentials proposed, and r²SCAN+rVV10, optB88-vdW and RPBE are single points on those structures. optB88-vdW is close kin to rev-vdW-DF2, so their agreement shows little, and RPBE has no dispersion, so it binds large fragments too weakly. A star marks what is adsorbed. Each fragment is alone in its cell on a clean face, where a film that grows is crowded and rough. Energies are electronic, with no zero-point energy unless they say so. The slab is Mo84, with its lowest 42 atoms held, in a cell of 1.20 nm² by 27.5 Å, with a dipole correction. Its k-mesh is 2×2 shifted for structures and 3×3 shifted for energies, which are extrapolated from a Gaussian smearing of 0.2 eV. Each energy had a search for lower electronic states. rev-vdW-DF2's also tested for a magnet, and the other methods have spin only where it found one. Wavenumbers are with the slab held still, so by the reduced mass the stretch of a bond to one of its atoms is too low, by up to about half where that atom is much the lighter. Reactants and products are each at their lowest found, and apart, from runs that aren't among those timed here. Atoms count as bonded within 1.22 times the sum of their covalent radii plus 0.1 Å, and hollows of different stacking aren't told apart.", "search": "The learned potential PET-MAD began 18 scans and 40 guesses with the bonds half made, and refined the lowest, which it also tried at 24 other places. Another learned potential climbed from 32 copies of the lowest tops. DFT tried 1 of the lowest paths, and a lower one may exist. Moves between sites and conformers are taken to be faster than the step. One calculator jumped between all these structures, which is the likely cause of any warning on its trajectory's energy.", "known_errors": ["Against 15 barriers of small molecules on Ru, Rh, Ir and NiAl, derived from measurements (three are those of functionals that match molecular beams, one of them RPBE), the mean absolute error was 0.41 eV (46% of the mean size) in rev-vdW-DF2, 0.50 (55%) in r²SCAN+rVV10, 0.35 (39%) in optB88-vdW and 0.16 (18%) in RPBE. On average rev-vdW-DF2 put the 7 from the gas 0.56 eV (77%) too low, the 5 splittings on the surface 0.29 eV (31%) too low and the 3 recombinations 0.28 eV (22%) too high. In rev-vdW-DF2, 29 differences between them of over 0.2 eV (0.87 on average) were 58% off, and 86% had the right sign. So rev-vdW-DF2 missed our pass mark (0.2 eV and 25%, with differences under 50% off and 85% right in sign). RPBE met it. Trends between faces are barely tested. No measured case had a halogen, a precursor or a large ligand, or was on Mo or a silicide.", "A random 162 steps were searched again on PET-MAD alone, about three times as hard and from another seed. In rev-vdW-DF2 its top was over 0.1 eV lower (about 14% of a typical barrier) in 24, and that much higher in 11. Only 10 of the lower ones were converged saddles that lead to the products, and those were at most 0.5 eV lower.", "As a test of the program alone, VASP made r²SCAN+rVV10 single points on the same structures for 1099 steps of smaller fragments without spin. Its barriers differed from our DFT code's by a mean 0.004 eV (0.6% of their mean size), and by at most 0.03."], "outcome": "The top is a saddle that was converged on DFT's forces, with a negative curvature along its mode. DFT relaxations from its two sides gave the structures before and after it. Those could stop at 0.05 eV/Å, so either may be a shelf and no true minimum.", "top_above_the_reactants_eV": {"rev-vdW-DF2": 0.36, "r²SCAN+rVV10": 0.43, "optB88-vdW": 0.35, "RPBE": 0.28, "range": "0.15 eV, 42% of their mean size (0.08 eV without RPBE)"}, "reaction_energy_eV": {"rev-vdW-DF2": -0.39, "r²SCAN+rVV10": -0.52, "optB88-vdW": -0.39, "RPBE": -0.22, "range": "0.30 eV, 79% of their mean size (0.13 eV without RPBE)", "signs": "agree"}, "rates": {"about": "By transition-state theory, at kT/h over the highest in free energy of the top and the two sides, with no tunnelling, diffusion or count of equivalent paths. Where two fragments meet, a constant is per site, and is to be multiplied by both coverages. The adsorbate's atoms vibrate harmonically on a rigid slab, with imaginary modes and those under 50 cm⁻¹ raised to that, which understates the entropy of what is loosely bound.", "°C": [200, 300, 400], "forward": {"rev-vdW-DF2_zero_point_change_to_the_top_eV": -0.05, "rev-vdW-DF2_prefactor_over_the_top_at_300_°C_per_s": "2.1e+13", "log10_rate_constant_per_s": {"rev-vdW-DF2": [9.9, 10.6, 11.0], "r²SCAN+rVV10": [9.2, 9.9, 10.5], "optB88-vdW": [10.1, 10.7, 11.1], "RPBE": [10.8, 11.3, 11.6], "range": [1.6, 1.4, 1.1], "range_without_RPBE": [0.9, 0.8, 0.6]}}, "backward": {"rev-vdW-DF2_zero_point_change_to_the_top_eV": 0.01, "rev-vdW-DF2_prefactor_over_the_top_at_300_°C_per_s": "1.2e+13", "log10_rate_constant_per_s": {"rev-vdW-DF2": [5.0, 6.5, 7.5], "r²SCAN+rVV10": [2.9, 4.7, 6.0], "optB88-vdW": [5.2, 6.6, 7.6], "RPBE": [7.6, 8.6, 9.3], "range": [4.7, 3.9, 3.3], "range_without_RPBE": [2.3, 1.9, 1.6]}}}, "in_rev-vdW-DF2": {"apart": {"SiN(CH3)2*": "N to 1 Mo; Si to 7 Mo", "N(CH3)2*": "N to 2 Mo", "Si*": "Si to 7 Mo"}, "along_the_path": {"before": {"eV_against_the_top_on_the_structures_mesh": -0.35, "parting_N5–Si10_Å": 1.88, "bonded": "N to 1 Mo; Si to 7 Mo"}, "top": {"eV_against_the_top_on_the_structures_mesh": 0.0, "parting_N5–Si10_Å": 2.45, "bonded": "N to 1 Mo; Si to 7 Mo"}, "after": {"eV_against_the_top_on_the_structures_mesh": -0.4, "parting_N5–Si10_Å": 3.65, "bonded": "N to 1 Mo; Si to 7 Mo"}}, "at_the_top": {"bonds_to_the_slab_Å": {"N5–Mo(s)": [2.07], "Si10–Mo(s)": [2.52, 2.65, 2.65, 2.71, 2.96, 2.98, 2.99]}, "own_bonds_Å": {"C1–N5": 1.46, "N5–C6": 1.46}, "bader_charge_e": -0.68, "bader_charges_e": {"C1": 0.32, "N5": -1.11, "C6": 0.32, "Si10": -0.22}, "work_function_eV": {"clean": 4.27, "with_it": 3.99}, "d_band_centre_of_the_bonded_atoms_when_clean_eV": -0.17, "largest_move_of_a_slab_atom_Å": 0.22, "wavenumbers_cm-1": "214i 42 88 101 183 183 191 237 239 253 308 485 905 1021 1056 1094 1120 1206 1375 1394 1408 1420 1422 1439 2871 2873 2927 2932 2966 2970", "structure_Å": "C1 0.00 0.00 2.99; H2 0.04 0.90 2.36; H3 0.97 -0.09 3.52; H4 -0.80 0.13 3.74; N5 -0.25 -1.18 2.17; C6 -0.45 -2.37 2.99; H7 -0.75 -3.22 2.37; H8 -1.24 -2.20 3.75; H9 0.48 -2.64 3.52; Si10 -2.29 -0.80 0.87; Mo(s) 0.29 -1.29 0.17; Mo(s) -2.20 -0.81 -1.65; Mo(s) -4.75 -0.32 -0.69; Mo(s) -1.38 -3.19 -0.67; Mo(s) -0.56 1.08 -0.68; Mo(s) -3.06 1.60 0.04; Mo(s) -3.89 -2.74 0.04"}}, "run_times": ["a search for a fragment's poses with the learned potential PET-MAD (94 atoms): 421 s on 16 vCPUs (Intel Xeon).", "a search for a step's saddles with the learned potential PET-MAD (94 atoms): 639 s on 16 vCPUs (AMD EPYC).", "rev-vdW-DF2 search for a saddle and its ends in our DFT code, with the learned potential PET-MAD choosing the steps (94 atoms): 1,339 s on 16 vCPUs (AMD EPYC).", "rev-vdW-DF2 relaxation of a slab in our DFT code (84 atoms): 71 s on 16 vCPUs (Intel Xeon).", "rev-vdW-DF2 single point on a slab in our DFT code, with a search for lower electronic states, 3 runs (84 to 94 atoms): 73 to 874 s each on 16 vCPUs (AMD EPYC, Intel Xeon).", "r²SCAN+rVV10 single point on a slab in our DFT code, with a search for lower electronic states, 2 runs (84 to 94 atoms): 220 to 310 s each on 16 vCPUs (AMD EPYC, Intel Xeon).", "optB88-vdW single point on a slab in our DFT code, with a search for lower electronic states, 2 runs (84 to 94 atoms): 70 to 122 s each on 16 vCPUs (AMD EPYC).", "RPBE single point on a slab in our DFT code, with a search for lower electronic states, 2 runs (84 to 94 atoms): 80 to 241 s each on 16 vCPUs (AMD EPYC, Intel Xeon).", "searches for saddles and their ends with a learned potential, and not DFT (94 atoms): 25 s on one shared H100.", "rev-vdW-DF2 force constants of an adsorbate by finite differences in our DFT code, 2 runs (94 atoms): 1,420 to 2,248 s each on 16 vCPUs (Intel Xeon)."]}